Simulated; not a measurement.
{"formula": "CsGdMnO3", "space_group": "Cmcm", "property": "band gap and magnetic moments under pressure", "method": {"name": "r²SCAN+U (U = 1.7 eV on Mn), from cells of slightly less and more volume with the shape and atoms relaxed, at 0 K", "program": "dft", "known_error": "In our tests of r²SCAN on nine mostly stiff crystals without moments, the gap's dE/d ln V was on average 1.0 eV from the measured one and its dE/dP 7 meV per GPa, though a soft crystal's error per GPa can be many times that, and those tests say nothing of a magnet's slopes."}, "notes": ["The remaining notes are on the crystal's structure and ground state.", "In our tests on oxides, the gap in r²SCAN with a U missed measured ones by 0.5 eV on average, and was about as often too wide as too narrow.", "r²SCAN+U can choose the wrong magnetic order, or give one to a crystal that really has none."], "caution": "Some of these results are doubtful; see the notes after them.", "structure": {"cell": {"a": 3.635, "b": 13.737, "c": 9.34}, "sites": [["Cs", "4c", 0, 0.29, 0.25], ["Gd", "4a", 0, 0, 0], ["Mn", "4c", 0, 0.567, 0.25], ["O", "4c", 0, 0.9802, 0.25], ["O", "8f", 0, 0.3978, 0.5469]], "relaxed_in": "r²SCAN+U (U = 1.7 eV on Mn)", "starting_structure": "a calculated one from the Open Quantum Materials Database"}, "values": {"gap_slope_with_pressure_meV_per_GPa": 141, "gap_slope_with_log_volume_eV": -5.18, "least_direct_gap_slope_with_log_volume_eV": -0.56, "log_moment_slope_with_log_volume": 0.04, "hydrostatic_bulk_modulus_GPa": 36.8}, "ground_state": {"method": "r²SCAN+U", "program": "dft", "energy_above_hull_meV_per_atom": 54, "band_gap_eV": 2.36, "magnetic_order": "antiferromagnetic"}, "notes_on_the_results": {"notes": ["With 2% less and more volume (steps of 0.02 in ln V), and the shape and atoms relaxed, in the same magnetic order, the pressure changes by +0.79 and −0.68 GPa, which is a bulk modulus of 36.8 GPa. Each 1% of volume changes a by 0.15%, b by 0.78% and c by 0.07%.", "The r²SCAN+U gap changes by +103 meV when squeezed and by −104 meV when stretched, so dE/d ln V is −5.18 eV and dE/dP is 140.8 meV per GPa.", "The least direct gap changes by +10 meV when squeezed and by −12 meV when stretched, so its dE/d ln V is −0.56 eV and its dE/dP is 15.1 meV per GPa.", "The integral of the spin density's size, which is 1.99 μB per atom, changes by −0.08% when squeezed and by +0.09% when stretched, so d ln m/d ln V is 0.04.", "In this method a strain lowers the structure's energy, so it is mechanically unstable, and these results are for it with its symmetry kept.", "A slope of under 1 eV in the volume is within the method's error, so even its sign is unsure."]}, "run_times": {"this_property": ["r²SCAN+U relaxation in a fixed cell, 8 runs (24 atoms, 84 k-points, spin-polarised): from 24 s (3 steps) to 77 s (5 steps) on 16 vCPUs, summing to 6.5 min.", "r²SCAN+U single point with band energies, 3 runs (24 atoms, 84 k-points, spin-polarised): from 30 s to 59 s (both of those: bands at 29 k-points) on 16 vCPUs (Intel Xeon), summing to 2.1 min.", "Together these used 2.3 vCPU-hours."]}}